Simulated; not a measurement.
{"formula": "CuMnO2", "space_group": "C2/m", "property": "relaxed structure and ground state", "method": {"name": "LAK", "program": "VASP 6.6.1", "in_general": "The crystal is relaxed with density functional theory in VASP, a plane-wave PAW code, using LAK, a meta-GGA functional, with spin. DFT starts from a learned potential's guess (PET-MAD or PET-OMat) where that lies near the starting structure, and from the starting structure too where the guess goes far. A few collinear magnetic orders are tried wherever a moment survives, and the relaxation keeps the starting symmetry unless such an order lowers it. All this is at 0 K, for perfectly ordered crystals, without zero-point energy, spin–orbit coupling, a Hubbard U or long-range dispersion forces. VASP gives the energies, forces and stresses, and our own optimiser moves the atoms and the cell, with the stress corrected for the finite cutoff."}, "values": {"volume_Å3_per_atom": 12.01, "density_g_per_cm3": 5.2, "formation_energy_eV_per_atom": -1.633, "band_gap_eV": 1.01, "least_direct_gap_eV": 1.23, "magnetic_order": "antiferromagnetic", "net_spin_moment_μB_per_formula_unit": 0.0, "largest_atomic_spin_moment_μB": 3.34}, "structure": {"cell": {"a": 5.725, "b": 2.916, "c": 5.937, "beta": 104.21}, "sites": [["Cu", "2a", 0, 0, 0], ["Mn", "2d", 0, 0.5, 0.5], ["O", "4i", 0.091, 0, 0.322]], "relaxed_in": "LAK", "starting_structure": "a calculated one from the Materials Project", "before_relaxation": {"space_group": "C2/m", "cell": {"a": 5.575, "b": 2.893, "c": 5.875, "beta": 103.97}, "sites": [["Cu", "2a", 0, 0, 0], ["Mn", "2d", 0, 0.5, 0.5], ["O", "4i", 0.095, 0, 0.32]]}}, "notes_on_the_results": {"notes": ["Relaxed CuMnO₂: space group C2/m, 4 atoms in the primitive cell, 12.01 Å³ per atom, 5.20 g/cm³", "Neighbours: Cu has 2 O at 1.85 Å (180° apart) and 2 Cu at 2.92 Å. Mn has 6 O (4 at 1.95 and 2 at 2.32 Å) [MnO₆ octahedron, uneven bonds, angles 83 to 97°]. O has 1 Cu at 1.85 Å and 3 Mn (2 at 1.95 and 1 at 2.32 Å). The shortest Mn–Mn distance is 2.92 Å and Cu–Mn 3.31 Å.", "Formation energy: −1.633 eV per atom, from fcc Cu (space group Fm-3m), antiferromagnetic δ-Mn (space group Im-3m, not its usual form) and O₂ molecules.", "Magnetism: antiferromagnetic, with no net moment. Spins are opposed in all of the Mn–Mn pairs at 2.92 Å and in half at 3.21 Å. The spins form alternating (1 1 −1) layers, 2.5 Å apart. The moments within atomic spheres, whose radii are about 0.4 of each atom's shortest bond and so grow with it, are Mn ±3.34, O ±0.05 μB.", "This is the lowest state found from 11 collinear starts. On the structure relaxed from parallel spins, rougher runs with fewer k-points give the states these energies in meV per Mn, by the share of Mn–Mn pairs that are opposed: all at 2.93 Å, all at 5.72 Å and half at 5.94 Å, −36; this order (all at 2.93 Å, all at 5.72 Å and all at 5.94 Å), −35; all at 2.93 Å, none at 5.72 Å and half at 5.94 Å, −34; all at 2.93 Å, all at 5.72 Å and none at 5.94 Å, −34; parallel, 0. With each relaxed and with the full k-points, this state lies 36 meV per Mn below parallel spins. The order that is lowest in the list ends 0.3 meV per Mn above this one. The list leaves out further states, from −34 up.", "This order strains the crystal by up to 0.2%, which is averaged out in the structure above.", "Band gap (LAK): 1.01 eV, indirect. The least direct gap is 1.23 eV. That is in the zone of the magnetic cell, which is twice as large as the crystal's primitive cell and folds its bands."]}, "run_times": {"this_calculation": ["VASP, LAK single point, 16 runs (spin-polarised): from 69 s (4 atoms, 120 k-points, light settings) to 14 min (16 atoms, 48 k-points, light settings) on 4 vCPUs, summing to 66 min.", "VASP, LAK single point, 4 runs (spin-polarised): from 1.9 min (16 atoms, 50 k-points, light settings) to 13 min (16 atoms, 120 k-points) on 16 vCPUs, summing to 22 min.", "The learned potential PET-OMat, finite-difference Hessian to precondition DFT's relaxation, 3 runs: from 7 s (4 atoms) to 10 s (16 atoms) on 4 vCPUs (AMD EPYC), summing to 26 s.", "VASP, LAK relaxation, 3 runs (spin-polarised): from 2.2 min (4 atoms, 192 k-points, 4 steps) to 16 min (16 atoms, 56 k-points, 3 steps) on 16 vCPUs, summing to 24 min.", "VASP, LAK single point with band energies (8 atoms, 240 k-points, bands at 457 k-points, spin-polarised): 14 min on 16 vCPUs (AMD EPYC).", "Together these used 21 vCPU-hours."]}}